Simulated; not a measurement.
{"title": "Co-reactant's ligand exchange, on α-cristobalite SiO₂(101) with 4.9 single silanols per nm²: first Al(OiPr)₃ monomer binds at O–H and loses OiPr as iPrOH; and in this step H₂O replaces the grafted group's OiPr with OH, releasing iPrOH", "sort": "co-reactant's ligand exchange", "process": "Steps of this sort occur in a co-reactant's half-cycle of atomic layer deposition. These molecules and this surface are one of many combinations that were calculated for comparison, and need not be a working process.", "equation": "O–Al(OiPr)₂* + H₂O → O–Al(OH)(OiPr)* + iPrOH", "notation": "A star marks what is bound to the surface. The atoms before a grafted atom count the surface's hydrogens that its ligands have taken, and it may be bonded to more. OiPr is isopropoxo.", "surface": "α-cristobalite SiO₂(101) with 4.9 single silanols per nm², carrying the product of O–H* + Al(OiPr)₃ → O–Al(OiPr)₂* + iPrOH. Its Al atom is bonded to one O and one OH of the face's own", "molecules": ["Al(OiPr)₃, triisopropoxoaluminium", "H₂O, water", "iPrOH, isopropanol"], "series": [{"series": "on several surfaces: first Al(OiPr)₃ monomer binds at X–H and loses OiPr as iPrOH; and in this step H₂O replaces the grafted group's OiPr with OH, releasing iPrOH", "what_changes": "the surface", "here": "α-cristobalite SiO₂(101) with 4.9 single silanols per nm²"}, {"series": "on α-cristobalite SiO₂(101) with 4.9 single silanols per nm²: first M(OiPr)₃ binds at O–H and loses OiPr as iPrOH; and in this step H₂O replaces the grafted group's OiPr with OH, releasing iPrOH", "what_changes": "the central atom M", "here": "Al"}, {"series": "on α-cristobalite SiO₂(101) with 4.9 single silanols per nm²: first AlL₃ binds at O–H and loses L as HL; and in this step H₂O replaces the grafted group's L with OH, releasing HL", "what_changes": "the ligand L", "here": "OiPr"}, {"series": "on α-cristobalite SiO₂(101) with 4.9 single silanols per nm²: first Al(OiPr)₃ monomer binds at O–H and loses OiPr as iPrOH; and in this step H₂O replaces the grafted group's OiPr with OH, releasing iPrOH, with or without a helper, whose own adsorption counts in energies from the gas", "what_changes": "the helping molecule", "here": "none"}], "method": {"slab": "The slab was cut from the bulk crystal, with two sheets of tetrahedra. Its lowest layers are held at the bulk's places, and their cut bonds are capped with H. Its top was annealed with the learned potential PET-MAD-S 1.6, and r²SCAN+rVV10 then chose among several forms. The cell has r²SCAN+rVV10's own lattice constants. For this record DFT relaxed all but the 40 held atoms of the slab's 134 (AlSi₃₂C₆H₂₉O₆₆), in a periodic cell of 12.86 by 12.86 Å at 99° (1.63 nm²) that is 25 Å high. Any DFT that went into making the slab beforehand, as for its lattice constants, was done in our DFT code, another plane-wave PAW code.", "dft": "Plane-wave PAW DFT in VASP 6.6.1, with a cutoff of 500 eV, the Γ point alone, Gaussian smearing of 0.01 eV and a dipole correction. Each gas is one molecule in a box, at the same cutoff. The PAW datasets are VASP's Al, C_GW_new, H_GW, O_GW_new and Si, whose projectors are applied in real space on slabs. Structures were converged on r²SCAN+rVV10's own forces, to 0.03 eV/Å unless a doubt says otherwise, by our optimiser, in which a learned potential only chooses the next point. Each energy is then a single point from a fresh start, with its total moment held at a whole number. Where a closed shell on a slab had orbitals that polarise easily, or a narrow gap, a start with opposed moments was tried too, and a triplet if that won, if the gap was narrow or, in r²SCAN+rVV10, if one atom had filled and empty levels close together. A molecule with a small gap was tried at other total moments. Other methods began from r²SCAN+rVV10's moments, and on a slab kept an open shell's total. The lowest state is given, and that search can miss a lower one. The values in HSE06-D3(BJ), rev-vdW-DF2 and RPBE are such single points on r²SCAN+rVV10's structures, and not those methods' own minima or saddles. RPBE has no dispersion term, so can put a state that dispersion binds, as it does a large adsorbed molecule, far too high. Short launches in RPBE start each run, seed its spins, and print the charges of r²SCAN+rVV10's orbitals, which they then hold still. Their energies and forces, of which VASP can warn, aren't used.", "search": "Paths were searched with the potential PET-MAD (PET-MAD-S 1.6, learned from r²SCAN without spin), with D3(BJ) added. From 6 choices of reacting atoms it relaxed 224 poses with the bonds half made, tried to climb from 32 of them to saddles, and drove the bonds from 20 other starts, and found 40 paths, repeats included. The choices were of these sorts: at the grafted Al, with the molecule's hydrogen going straight to the OiPr; at the grafted Al, with the molecule's proton passed on by an OH bonded to one Si; at the grafted Al, with the molecule's proton passed on by an OH bonded to one Al and one Si. A second learned potential made 175 further searches for saddles and relaxed 200 poses of the adsorbed gas. The path that is given began as the second potential's proposal. 7 of the lowest paths were then tried in DFT. The record gives one that runs downhill from the gas if there is one, and otherwise the lowest, preferring those without side reactions. Each saddle has a negative curvature in DFT, and was followed down on both sides. A lower path, or another reaction altogether, may exist. Any barrier between the gas and the path's start wasn't searched for in DFT.", "clusters": "A value “on a cluster” is the slab's in HSE06-D3(BJ), plus the named method's less HSE06-D3(BJ)'s on C3H19AlO6Si2, which is cut from each structure around the reacting atoms, with H on its 8 cut bonds. A gas is its own cluster. Those runs are PySCF's, all-electron and scalar-relativistic (X2C), with density fitting and no counterpoise correction. The functionals are in x2c-TZVPPall with added diffuse functions, and the VV10 and rVV10 terms are evaluated on densities that were converged without them. Whatever the cluster leaves out, such as most of a molecule's binding by dispersion, stays the hybrid's. As a test of the cut, the change from r²SCAN+rVV10 to HSE06-D3(BJ) in the barrier differs by 0.03 eV between cluster and slab, or 11% of that value. In six other cases, ωB97M-V's values on a cluster lay a mean 0.07 eV (6%) from its values on the whole slab in our DFT code, mostly binding more, and 0.19 eV (25%) for one adsorption.", "zero_point_terms": "They are harmonic, from the vibrations of 14 atoms at and around the reacting bonds, with all the others held. Each is for r²SCAN+rVV10's own states, and needn't suit a method whose value is between others. None is given for a value whose free molecule isn't wholly among those atoms. DFT's are from central differences of 0.03 Å, which soften the turning of an X–H, so that a free H₂'s or HF's reads up to about 200i cm⁻¹. "}, "known_errors": ["This sort of step missed our check against measurements. Against 4 measured apparent activation energies, of silanes with silica's OH and of water with Al–CH₃, with zero-point terms added, r²SCAN+rVV10 was off by 0.27 eV on average (31% of their mean size), and too low in 2. On the same structures the error was 0.26 eV (30%) in HSE06-D3(BJ), 0.28 eV (33%) in rev-vdW-DF2, 0.48 eV (56%) in RPBE. Of 5 differences over 0.3 eV between those cases, r²SCAN+rVV10 had the right sign in 3, and was off by 0.45 eV (55%) on average. One reference was measured in supercritical CO₂, and one is our slope through two measured rates. No barrier of a metal precursor, or on a nitride, was checked. As a rough test of energies, one molecule's ligand exchanges in r²SCAN+rVV10 released this share of a whole cycle's measured heat, which includes the film's condensation: 72% for Al₂O₃. These checks, and any counts of repeated searches, are from calculations in our DFT code, another code. On our DFT code's structures for 81 cases, VASP's barriers and energies differed from that code's by a mean 0.016 eV in r²SCAN+rVV10 (1.4% of their mean size), by 0.009 eV or less in HSE06-D3(BJ) and RPBE (under 1%), and by 0.031 eV in rev-vdW-DF2 (3%). In the 38 quickest of 64 cases that were repeated whole, r²SCAN+rVV10's values differed by a median 0.013 eV (1%). But three of those searches ended with another path or site, and had values up to fourfold, or 1.5 eV, apart.", "In 97 random steps of this kind, searched with one potential, a second search with twice the tries found a path more than 0.1 eV lower, or one with no barrier, in 16, where barriers averaged 0.9 eV. Three slower ones hadn't ended, and neither search can find a mechanism that wasn't among its routes.", "In our DFT code, a finer k-mesh moved barriers and reaction energies by under 0.01 eV on average (under 1%), and by 0.17 eV at most.", "Energies are electronic ones, extrapolated to no smearing, with no zero-point, thermal or entropy terms and no spin–orbit coupling. They hold for this slab and coverage, and the slab's size wasn't varied for this case."], "doubts": ["Some of these results are doubtful; see the notes after them."], "reacting_bonds": {"site_and_mechanism": "at the grafted Al, with the molecule's proton passed on by an OH bonded to one Si", "bonds_to_form": ["Al112–O135", "H136–O104", "H108–O116"], "bonds_to_break": ["O135–H136", "O104–H108"], "bonds_free_to_break_or_stay": ["Al112–O116"]}, "outcome": "One saddle was found on the path. The path's largest rise is from the adsorbed complex to the products apart.", "values": [{"quantity": "barrier", "definition": "The energy of the saddle less that of the adsorbed complex. The path itself starts 0.12 eV above the latter, and no barrier between those two was calculated.", "eV": {"r²SCAN+rVV10": 0.31, "HSE06-D3(BJ)": 0.31, "rev-vdW-DF2": 0.3, "RPBE": 0.23, "ωB97M-V on a cluster": 0.4}, "agreement": "The slab's 3 methods with dispersion span 0.01 eV, or 3% of r²SCAN+rVV10's value.", "zero_point_term_to_add_eV": {"r²SCAN+rVV10": -0.1}}, {"quantity": "saddle's energy from the gas", "definition": "The energy of the saddle less that of the reactants apart. It's negative where the saddle lies below the gas's level.", "eV": {"r²SCAN+rVV10": -0.78, "HSE06-D3(BJ)": -0.69, "rev-vdW-DF2": -0.74, "RPBE": -0.37, "ωB97M-V on a cluster": -0.55}, "agreement": "The slab's 3 methods with dispersion agree on the sign, and span 0.09 eV, or 12% of r²SCAN+rVV10's value. RPBE, without dispersion, has the same sign as r²SCAN+rVV10.", "zero_point_term_to_add_eV": {"r²SCAN+rVV10": -0.02}}, {"quantity": "reverse barrier", "definition": "The energy of the saddle less that of the path's end.", "eV": {"r²SCAN+rVV10": 0.13, "HSE06-D3(BJ)": 0.15, "rev-vdW-DF2": 0.09, "RPBE": 0.17, "ωB97M-V on a cluster": 0.25}, "agreement": "The slab's 3 methods with dispersion span 0.06 eV, or 46% of r²SCAN+rVV10's value.", "zero_point_term_to_add_eV": {"r²SCAN+rVV10": -0.13}}, {"quantity": "largest rise", "definition": "Each method's own largest rise from one state to a later one, between the reactants and the products, among the states that it calculated. In r²SCAN+rVV10 it's from the adsorbed complex to the products apart.", "eV": {"r²SCAN+rVV10": 2.27, "HSE06-D3(BJ)": 2.1, "rev-vdW-DF2": 2.11, "RPBE": 1.26, "ωB97M-V on a cluster": 2.13}, "agreement": "The slab's 3 methods with dispersion span 0.17 eV, or 7% of r²SCAN+rVV10's value."}, {"quantity": "adsorption energy", "definition": "The energy of the adsorbed complex less that of the reactants apart. It's negative where the gas binds, before it reacts. Only places near the reacting sites were searched.", "eV": {"r²SCAN+rVV10": -1.09, "HSE06-D3(BJ)": -1.0, "rev-vdW-DF2": -1.04, "RPBE": -0.6, "ωB97M-V on a cluster": -0.95}, "agreement": "The slab's 3 methods with dispersion agree on the sign, and span 0.09 eV, or 8% of r²SCAN+rVV10's value. RPBE, without dispersion, has the same sign as r²SCAN+rVV10.", "zero_point_term_to_add_eV": {"r²SCAN+rVV10": 0.08}}, {"quantity": "reaction energy", "definition": "The energy of the products apart less that of the reactants apart. It's negative where the step releases energy. The surface after was relaxed from this path's end, and may not be in its lowest form.", "eV": {"r²SCAN+rVV10": 1.18, "HSE06-D3(BJ)": 1.11, "rev-vdW-DF2": 1.06, "RPBE": 0.67, "ωB97M-V on a cluster": 1.18}, "agreement": "The slab's 3 methods with dispersion agree on the sign, and span 0.12 eV, or 10% of r²SCAN+rVV10's value. RPBE, without dispersion, has the same sign as r²SCAN+rVV10."}, {"quantity": "reaction energy to the lowest product found", "definition": "The same equation's energy, to the lowest product of a separate search over sites and conformers, which a learned potential proposed and DFT relaxed. No path to that product was calculated. This case's series take this value. Its route or site, before it relaxed: at the grafted Al, with the molecule's proton passed on by an OH bonded to one Al and one Si. In it O105 is bonded to H136, Si82 and Al112; Al112 is bonded to O98, O116, O135 and O105; O135 is bonded to H137 and Al112; H136 is bonded to O105.", "eV": {"r²SCAN+rVV10": 0.14, "HSE06-D3(BJ)": 0.16, "rev-vdW-DF2": 0.14, "RPBE": -0.24}, "agreement": "The slab's 3 methods with dispersion agree on the sign, and span 0.02 eV, or 14% of r²SCAN+rVV10's value. RPBE, without dispersion, has the opposite sign to r²SCAN+rVV10."}, {"quantity": "reaction energy before anything leaves", "definition": "The energy of the path's end less that of the reactants apart.", "eV": {"r²SCAN+rVV10": -0.91, "HSE06-D3(BJ)": -0.84, "rev-vdW-DF2": -0.83, "RPBE": -0.54, "ωB97M-V on a cluster": -0.8}, "agreement": "The slab's 3 methods with dispersion agree on the sign, and span 0.08 eV, or 9% of r²SCAN+rVV10's value. RPBE, without dispersion, has the same sign as r²SCAN+rVV10.", "zero_point_term_to_add_eV": {"r²SCAN+rVV10": 0.12}}, {"quantity": "desorption energy of what leaves", "definition": "The energy of the products apart less that of the path's end. It includes the surface's relaxation afterwards, and no barrier to it was searched for.", "eV": {"r²SCAN+rVV10": 2.09, "HSE06-D3(BJ)": 1.95, "rev-vdW-DF2": 1.9, "RPBE": 1.2, "ωB97M-V on a cluster": 1.98}, "agreement": "The slab's 3 methods with dispersion agree on the sign, and span 0.19 eV, or 9% of r²SCAN+rVV10's value. RPBE, without dispersion, has the same sign as r²SCAN+rVV10."}], "rate_constants": {"about": "log₁₀ of rates in s⁻¹ over one saddle at one site, by harmonic transition-state theory. Each takes its method's energies, and r²SCAN+rVV10's quantum vibrations of the atoms that the zero-point terms cover, with those under 50 cm⁻¹ raised to that. The spread is that of the methods with dispersion. It isn't the whole error, since tunnelling, other paths, anharmonic motion and the other atoms' entropy are left out. None is given where a barrier is too low for the theory, or from a molecule that the method binds by under 3kT. They haven't been checked against measurements, and aren't rates of growth or etching.", "tables": [{"of": "From the adsorbed complex over the saddle. The molecule can desorb instead, so this doesn't rank gases by how readily they react. The products lie above this saddle, so the whole step can be far slower.", "rates": [{"celsius": 100, "log10_per_second": {"r²SCAN+rVV10": 9.7, "HSE06-D3(BJ)": 9.7, "rev-vdW-DF2": 9.8, "RPBE": 10.8, "ωB97M-V on a cluster": 8.5}, "spread_in_decades": 1.3}, {"celsius": 200, "log10_per_second": {"r²SCAN+rVV10": 10.3, "HSE06-D3(BJ)": 10.3, "rev-vdW-DF2": 10.3, "RPBE": 11.1, "ωB97M-V on a cluster": 9.4}, "spread_in_decades": 0.9}, {"celsius": 300, "log10_per_second": {"r²SCAN+rVV10": 10.7, "HSE06-D3(BJ)": 10.7, "rev-vdW-DF2": 10.7, "RPBE": 11.4, "ωB97M-V on a cluster": 9.9}, "spread_in_decades": 0.8}, {"celsius": 400, "log10_per_second": {"r²SCAN+rVV10": 11.0, "HSE06-D3(BJ)": 11.0, "rev-vdW-DF2": 11.0, "RPBE": 11.6, "ωB97M-V on a cluster": 10.3}, "spread_in_decades": 0.7}]}, {"of": "Backwards from the path's end over the saddle. The molecule can desorb instead, so this doesn't rank gases by how readily they react.", "rates": [{"celsius": 100, "log10_per_second": {"r²SCAN+rVV10": null, "HSE06-D3(BJ)": null, "rev-vdW-DF2": null, "RPBE": null, "ωB97M-V on a cluster": 11.1}}, {"celsius": 200, "log10_per_second": {"r²SCAN+rVV10": null, "HSE06-D3(BJ)": null, "rev-vdW-DF2": null, "RPBE": null, "ωB97M-V on a cluster": 11.4}}, {"celsius": 300, "log10_per_second": {"r²SCAN+rVV10": null, "HSE06-D3(BJ)": null, "rev-vdW-DF2": null, "RPBE": null, "ωB97M-V on a cluster": 11.7}}, {"celsius": 400, "log10_per_second": {"r²SCAN+rVV10": null, "HSE06-D3(BJ)": null, "rev-vdW-DF2": null, "RPBE": null, "ωB97M-V on a cluster": 11.8}}]}]}, "notes": ["HSE06-D3(BJ)'s exact exchange is on VASP's coarser grid (PRECFOCK = Fast). "], "states": {"about": "All of these are r²SCAN+rVV10's, unless a key names another method. An atom's number is its place in the cell, and a bonded neighbour is any atom within about 1.3 times the sum of the covalent radii, which at a saddle can be a mere contact. Energies count from the surface before the step, with any arriving gas far away. An imaginary wavenumber is from DFT's curvature along a direction that the optimiser's model gave, so its size is roughly a lower limit. Stiff vibrations are the harmonic ones above 1300 cm⁻¹, of the atoms around the reacting bonds alone. A slab's gap and edges are those of the whole thin slab at its k-points, surface states and underside included, so they aren't the material's own. Where a molecule has no bound empty level, its LUMO is a state of its box. The dipole is the whole cell's, and is positive where its positive end is on top. Bader's charges are from VASP's smooth valence density, in basins that critic2 found, and in tests lay up to 0.23 e from those of our DFT code (about 6% of Si's, and 10% of H's). ", "in_order": [{"state": "the surface before the step", "is": "a minimum", "lengths_Å": {"H108–O116": 1.73, "O104–H108": 0.99, "Al112–O116": 1.72}, "stiff_vibrations_per_cm": [1358, 2931, 3188, 3640], "bonded_neighbours_Å": {"O104": "H108 0.99, Si81 1.61", "H108": "O104 0.99", "Al112": "O98 1.71, O116 1.72, O127 1.74, O105 1.93", "O116": "C114 1.43, Al112 1.72"}, "bader_charges_e": {"O104": -1.52, "H108": 0.7, "Al112": 2.48, "O116": -1.37}, "gap_eV": {"r²SCAN+rVV10": 5.55, "HSE06-D3(BJ)": 6.53}, "band_edges_from_the_vacuum_eV": {"r²SCAN+rVV10": {"highest_filled": -6.77, "lowest_empty": -1.23}, "HSE06-D3(BJ)": {"highest_filled": -7.59, "lowest_empty": -1.07}}, "dipole_e_Å": 0.3}, {"state": "the arriving gas", "is": "a molecule of H₂O", "lengths_Å": {"O135–H136": 0.96}, "stiff_vibrations_per_cm": [1629, 3778, 3882], "bonded_neighbours_Å": {"O135": "H136 0.96, H137 0.96", "H136": "O135 0.96"}, "bader_charges_e": {"O135": -1.25, "H136": 0.62}, "homo_lumo_gap_eV": {"r²SCAN+rVV10": 7.19, "HSE06-D3(BJ)": 7.95}}, {"state": "the adsorbed complex", "is": "a minimum off the path, the lowest that was found with the gas whole, which may lie at another site", "energy_eV": -1.09, "lengths_Å": {"O135–H136": 0.98, "O135–H109": 1.39, "H136–O100": 1.77}, "stiff_vibrations_per_cm": [1367, 1463, 1666, 1753, 2933, 3188, 3401, 3673], "bonded_neighbours_Å": {"O100": "H103 1.01, Si76 1.63", "H109": "O105 1.09", "O135": "H137 0.97, H136 0.98", "H136": "O135 0.98"}, "bader_charges_e": {"O100": -1.5, "H109": 0.68, "O135": -1.33, "H136": 0.69, "sum over the atoms from the gas": 0.06}, "gap_eV": {"r²SCAN+rVV10": 5.39, "HSE06-D3(BJ)": 6.38}, "dipole_e_Å": 0.19}, {"state": "the path's start", "is": "a minimum", "energy_eV": -0.97, "lengths_Å": {"Al112–O135": 1.88, "H136–O104": 1.6, "H108–O116": 1.67, "O135–H136": 1.01, "O104–H108": 1.01, "Al112–O116": 1.77}, "other_bonds_since_the_reactants": "O105–Al112 parted"}, {"state": "the saddle", "is": "a saddle", "energy_eV": -0.78, "lengths_Å": {"Al112–O135": 1.81, "H136–O104": 1.28, "H108–O116": 1.14, "O135–H136": 1.14, "O104–H108": 1.31, "Al112–O116": 1.84}, "angles_deg": {"H136–O135–Al112": 105, "O116–Al112–O135": 95, "O135–H136–O104": 161, "H108–O104–H136": 85, "O104–H108–O116": 162, "Al112–O116–H108": 103}, "imaginary_wavenumber_per_cm": 612, "bonded_neighbours_Å": {"O104": "Si81 1.61", "H108": "O116 1.14", "Al112": "O127 1.69, O98 1.71, O135 1.81, O116 1.84", "O116": "H108 1.14, C114 1.47, Al112 1.84", "O135": "H137 0.97, H136 1.14, Al112 1.81", "H136": "O135 1.14"}, "bader_charges_e": {"O104": -1.48, "H108": 0.65, "Al112": 2.48, "O116": -1.31, "O135": -1.44, "H136": 0.67}, "gap_eV": {"r²SCAN+rVV10": 5.23, "HSE06-D3(BJ)": 6.19}, "dipole_e_Å": 0.32, "other_bonds_since_the_reactants": "O105–Al112 parted"}, {"state": "the path's end", "is": "a minimum", "energy_eV": -0.91, "lengths_Å": {"Al112–O135": 1.74, "H136–O104": 1.02, "H108–O116": 1.01, "O135–H136": 1.54, "O104–H108": 1.67, "Al112–O116": 1.89}, "stiff_vibrations_per_cm": [1334, 1466, 2694, 3013, 3077, 3677, 3771], "bonded_neighbours_Å": {"O104": "H136 1.02, Si81 1.62", "H108": "O116 1.01", "Al112": "O127 1.70, O98 1.72, O135 1.74, O116 1.89", "O116": "H108 1.01, C114 1.48, Al112 1.89", "O135": "H137 0.96, Al112 1.74", "H136": "O104 1.02"}, "bader_charges_e": {"O104": -1.52, "H108": 0.68, "Al112": 2.48, "O116": -1.31, "O135": -1.48, "H136": 0.7}, "gap_eV": {"r²SCAN+rVV10": 5.1, "HSE06-D3(BJ)": 6.07}, "dipole_e_Å": 0.33, "other_bonds_since_the_reactants": "O105–Al112 parted"}, {"state": "the surface after the step", "is": "a minimum", "lengths_Å": {"Al112–O135": 1.69, "H136–O104": 0.99, "O135–H136": 1.66}, "stiff_vibrations_per_cm": [3248, 3602, 3817], "bonded_neighbours_Å": {"O104": "H136 0.99, Si81 1.59", "Al112": "O127 1.67, O135 1.69, O98 1.72", "O135": "H137 0.97, Al112 1.69", "H136": "O104 0.99"}, "bader_charges_e": {"O104": -1.52, "Al112": 2.45, "O135": -1.5, "H136": 0.7}, "gap_eV": {"r²SCAN+rVV10": 5.46, "HSE06-D3(BJ)": 6.44}, "band_edges_from_the_vacuum_eV": {"r²SCAN+rVV10": {"highest_filled": -7.2, "lowest_empty": -1.74}, "HSE06-D3(BJ)": {"highest_filled": -7.99, "lowest_empty": -1.55}}, "dipole_e_Å": -0.09, "other_bonds_since_the_reactants": "O105–Al112 parted"}, {"state": "the leaving gas", "is": "a molecule of C₃H₈O", "lengths_Å": {"H108–O116": 0.96}, "stiff_vibrations_per_cm": [1335, 1385, 2952, 3785], "bonded_neighbours_Å": {"H108": "O116 0.96", "O116": "H108 0.96, C114 1.43"}, "bader_charges_e": {"H108": 0.61, "O116": -1.18}, "homo_lumo_gap_eV": {"r²SCAN+rVV10": 6.25, "HSE06-D3(BJ)": 6.88}}]}, "structures": {"about": "Positions in Å of the reacting groups and the atoms that hold them, with the vacuum along +z. The slab is periodic in its plane, so two bonded atoms may be printed a cell apart. The minima and saddles are r²SCAN+rVV10's.", "the path's start": "Si81 5.11 12.33 12.81; O98 1.25 11.22 13.75; O104 4.86 11.83 14.34; H108 4.15 12.36 14.81; Al112 1.86 11.16 15.35; C113 3.77 14.59 16.58; C114 2.94 13.34 16.84; C115 3.62 12.38 17.79; O116 2.70 12.70 15.56; H117 3.27 15.26 15.88; H118 4.75 14.31 16.17; H119 3.94 15.13 17.52; H120 1.96 13.63 17.25; H121 3.79 12.86 18.76; H122 2.99 11.50 17.97; H123 4.59 12.06 17.39; O127 0.85 10.62 16.60; O135 3.34 10.01 15.28; H136 4.11 10.51 14.86; H137 3.37 9.12 14.90", "the saddle": "Si81 5.10 12.33 12.85; O98 1.28 11.21 13.77; O104 4.85 11.84 14.36; H108 3.86 12.43 14.98; Al112 1.99 11.02 15.32; C113 3.86 14.58 16.51; C114 3.11 13.30 16.80; C115 3.85 12.37 17.74; O116 2.87 12.62 15.52; H117 3.30 15.21 15.82; H118 4.84 14.36 16.08; H119 4.02 15.14 17.44; H120 2.11 13.51 17.19; H121 4.01 12.86 18.70; H122 3.27 11.45 17.92; H123 4.82 12.10 17.32; O127 0.98 10.66 16.62; O135 3.50 10.04 15.18; H136 4.27 10.75 14.73; H137 3.66 9.16 14.79", "the path's end": "Si81 5.11 12.32 12.82; O98 1.27 11.23 13.78; O104 4.97 11.84 14.36; H108 3.70 12.60 15.14; Al112 1.97 10.98 15.34; C113 3.65 14.63 16.69; C114 2.97 13.30 16.91; C115 3.72 12.37 17.83; O116 2.80 12.66 15.59; H117 3.09 15.26 16.00; H118 4.66 14.48 16.29; H119 3.74 15.16 17.64; H120 1.94 13.44 17.26; H121 3.84 12.84 18.81; H122 3.18 11.43 17.96; H123 4.72 12.16 17.43; O127 0.91 10.81 16.65; O135 3.44 10.05 15.28; H136 4.49 10.98 14.64; H137 3.58 9.17 14.91"}, "notes_on_the_results": {"doubts": ["This path's product lies 1.0 eV above the lowest that was found in r²SCAN+rVV10, so the rise to it is this path's alone, and the step's may be far lower."]}, "run_times": ["search for the lowest product with the learned potential PET-MAD and D3(BJ), 2 runs (137 to 146 atoms): 592 to 1,011 s each on 16 vCPUs (AMD EPYC).", "first guesses at the step's saddles with the learned potential PET-MAD and D3(BJ), 2 runs (137 to 146 atoms): 432 to 1,159 s each on 16 vCPUs (AMD EPYC, Intel Xeon).", "relaxations with a learned potential, and not DFT, 3 runs (125 to 137 atoms): 20 to 79 s each on one shared H100.", "checks of the proposed structures with the learned potential PET-MAD and D3(BJ), 3 runs (137 to 146 atoms): 79 to 1,051 s each on 8 vCPUs (AMD EPYC, Intel Xeon).", "search for the step's paths with the learned potential PET-MAD and D3(BJ) (137 atoms): 6,275 s on 16 vCPUs (AMD EPYC).", "searches for saddles and their ends with a learned potential, and not DFT, 3 runs (137 atoms): 33 to 567 s each on one shared H100.", "single points of a molecule or a capped cluster in HSE06-D3(BJ), ωB97M-V, r²SCAN+rVV10, in a triple-zeta basis, in PySCF, 4 runs (28 to 31 atoms): 189 to 341 s each on 16 vCPUs (AMD EPYC).", "single points of a molecule or a capped cluster in HSE06-D3(BJ), ωB97M-V, r²SCAN+rVV10, in a triple-zeta basis, in PySCF, 3 runs (3 to 19 atoms): 15 to 136 s each on 8 vCPUs (AMD EPYC, Intel Xeon)."]}